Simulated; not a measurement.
{"formula": "BaZn2Ga2", "space_group": "P4/nmm", "property": "optical response and colour of a metal", "method": {"name": "r²SCAN", "program": "dft", "known_error": "In our tests on 21 metals, its reflectance near 633 nm missed the measured one by 4 percentage points in the median, but by 19 to 28 in copper, TiN and AuAl₂, and in an earlier test by 38 in VN."}, "notes": ["The spectrum is that of independent particles, without local fields or spin–orbit coupling. The free electrons' damping isn't calculated, but taken as 0.1 eV. The transitions between bands are smeared by 0.1 eV, and their lifetimes, which would smooth peaks and dips, are left out.", "A reflectance is a flat surface's at normal incidence, and the colour is that of its mirror reflection in daylight. They and ε are means over polarisations. The film is free-standing and has that mean ε, and the sunlight is AM1.5G. The sphere is far smaller than the wavelength, and a value for a range is a mean over photon energy. The dip is the lowest clear local minimum from 390 to 750 nm, and its place is only rough.", "The lowest plasmon is taken as the first energy at which ε₁ rises through zero with an ε₂ under 2, or under 5 if that zero is sharp. The strongest peak of energy loss can lie far higher. Over 8 eV ε₁ often grazes zero, so the plasmon can be many eV wide, and another zero could have counted. Its energy hasn't been tested against measurement."], "caution": "The crystal's structure or ground state is in some doubt; see the notes after the results.", "values": {"unscreened_plasma_energy_of_free_electrons_eV": 5.38, "least_unscreened_plasma_energy_over_polarisations_eV": 4.64, "polarisation_of_plasmon_and_onset": "across c", "lowest_plasmon_eV": 11.21, "interband_onset_eV": null, "reflectance_percent": {"450 nm": 52, "550 nm": 53, "633 nm": 50, "650 nm": 50}, "permittivity_at_633_nm": {"ε1": -1.2, "ε2": 15}, "dip_in_reflectance": {"wavelength_nm": 630, "reflectance_percent": 50}, "interband_ε2": {"0.5 eV": 30, "0.75 eV": 21, "1 eV": 23, "1.25 eV": 26, "1.5 eV": 19, "2 eV": 15, "3 eV": 15, "5 eV": 5.5}, "plasmonic_quality_−ε1/ε2_at_633_nm": 0.08, "colour_CIELAB": {"L*": 77, "a*": -1, "b*": 0, "C*": 1}, "sunlight_absorbed_by_an_opaque_piece_percent": 39, "daylight_through_a_10_nm_film_percent": 27, "width_of_hyperbolic_range_eV": 0.0, "absorption_of_a_small_sphere_in_water_um2_per_um3": {"400 to 700 nm": 16, "700 to 1350 nm": 6.4}, "mean_interband_ε2_from_800_to_2500_nm": 23}, "structure": {"origin_choice": 2, "cell": {"a": 4.465, "c": 11.005}, "sites": [["Ba", "2c", 0.25, 0.25, 0.2485], ["Zn", "2a", 0.75, 0.25, 0], ["Zn", "2c", 0.25, 0.25, 0.6291], ["Ga", "2b", 0.75, 0.25, 0.5], ["Ga", "2c", 0.25, 0.25, 0.8747]], "relaxed_in": "r²SCAN", "starting_structure": "a calculated one from the Alexandria database"}, "ground_state": {"method": "r²SCAN", "program": "dft", "energy_above_hull_meV_per_atom": 37, "magnetic_order": "none"}, "notes_on_the_results": {"notes": ["The free electrons' plasma energy is 5.38 eV (5.7 across c and 4.6 along c). The plasmon is given for light polarised across c, where the crystal conducts best. With the transitions between bands, the lowest plasmon lies at 11.21 eV, where that polarisation's ε₁ rises through zero and ε₂, with the free electrons' part, is 0.60.", "Up to 8 eV, the mean ε₂ of the transitions between bands has a local peak of 27 at 1.2 eV. For light polarised across c, the ε₂ of the transitions between bands is already over 1 at 0.3 eV, the lowest energy that is looked at, so no onset is given. A clear window, in which it stays under 1 just above the plasmon, is looked for only where the plasmon lies under 5 eV.", "At 633 nm, by axis, ε is −2.9 + 18i across c and 2.1 + 10i along c. Depending on the polarisation, it reflects 55% across c and 40% along c, a contrast of 15 points.", "The absorption of a small sphere of it in water has no strong, clear peak between 0.5 and 5 eV, but rises to 98 μm² per μm³ by 5 eV. The sphere's plasmon needs ε₁ near −3.5 and a small ε₂.", "From 1.88 eV to 2.85 eV, ε₁ is negative for one polarisation and positive for another, and that is the widest of several such stretches. But to count as hyperbolic it has to be larger in size than ε₂ in both, and no such range is 0.05 eV wide. Within that stretch it comes nearest at 2.19 eV, where ε is −4.0 + 18i across c and 3.3 + 14i along c.", "The remaining notes are on the crystal's structure and ground state.", "Another structure of this formula, one from OQMD in space group I4/mmm, lies 15 meV per atom below the crystal."]}, "run_times": {"this_property": ["r²SCAN single point with independent-particle optics (10 atoms, 294 k-points, 147-point k-mesh for the optics, 135 bands, k·p interpolation between the k-points): 84 s on 4 vCPUs (AMD EPYC)."]}}